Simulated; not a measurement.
{"formula": "BeI2", "space_group": "Ibam", "property": "point defect", "of": {"defect": "interstitial I"}, "method": {"name": "r²SCAN+rVV10 supercell at one k-point, searched from several starting structures in PBEsol, corrected for its size, and set against HSE06's band edges", "program": "VASP 6.6.1, with our DFT code for the band edges and the permittivity, and pydefect 0.10.1 for the correction"}, "notes": ["Charges from +1 to −1 were calculated, in a supercell of 48 atoms whose images lie 12.0 Å apart. There, at one mean-value k-point, away from Γ, VASP relaxed ten defect structures with PBEsol, and then, with r²SCAN+rVV10, the best at each charge that the defect held. A relaxation stops, often at its first step in the second functional, once it is predicted to gain under 4 meV more in the first or 8 meV in the second, and that gain is counted. One that runs out of steps may have up to 50 meV left. The size correction (after Kumagai and Oba) uses a static permittivity of 4.0 to 6.1 by axis.", "Each charge's spin was chosen at a k-point that splits degenerate levels, and in PBEsol unless another came close there, so a higher one may be the true one. Only the nearest neighbours are listed, so longer bonds may be left out.", "The remaining notes are on the crystal's structure and ground state.", "A real form can lie above another if it is made at high pressure or temperature. DFT can also misrank two forms, as r²SCAN puts rutile above anatase, and hcp Co above bcc.", "The gap of a halide in r²SCAN+rVV10 is typically 25 to 35% too narrow, by our tests.", "With spin–orbit coupling a gap in r²SCAN+rVV10 is usually too narrow, so it needn't be nearer the real one than the gap without."], "caution": "Some of these results are doubtful; see the notes after them.", "values": {"stable_charges": null, "transition_levels": null, "formation_energy_with_fermi_level_at_valence_band_top_eV": null, "formation_energy_with_fermi_level_in_mid_gap_eV": null}, "structure": {"cell": {"a": 5.985, "b": 11.329, "c": 6.01}, "sites": [["Be", "4a", 0, 0, 0.25], ["I", "8j", 0.224, 0.1186, 0]], "relaxed_in": "r²SCAN+rVV10", "starting_structure": "a measured one from the Crystallography Open Database"}, "ground_state": {"method": "r²SCAN+rVV10", "program": "our DFT code", "energy_above_hull_meV_per_atom": 13, "magnetic_order": "none"}, "notes_on_the_results": {"notes": ["The band edges are HSE06's, by our DFT code, 4.8 eV apart. Aligned by the mean electrostatic potential, HSE06's valence-band top lies 0.38 eV below r²SCAN+rVV10's, and its conduction-band bottom 0.19 eV above r²SCAN+rVV10's, whose gap is 4.21 eV with the supercell's settings. These values leave out spin–orbit coupling, which narrows the ground state's gap by 0.34 eV. Unless it is said below, a deep level stays put while those edges move, so its depth changes by that edge's shift.", "The defect's levels aren't settled, since at a charge of −1 the whole cell rearranged. Started from the same rearrangement, the perfect supercell gains nothing that matters in PBEsol, so the rearrangement is the defect's own, and reaches too far for this cell.", "The study goes on without counting those runs of the defect, so none of the numbers below is settled. That leaves no calculated state at a charge of −1, though one there may be stable. It may lie far lower, so any formation energy below may be far too high, and any charge beyond those that were calculated is a guess. As the Fermi level rises through the gap, the defect's charge goes from +1 to 0. (+1/0) lies 2.15 eV above the valence-band top and 2.62 eV below the conduction-band bottom.", "At a charge of 0, with one unpaired electron and 53% of the atoms' spin on one I, it has 4 I at 3.06 to 3.71 Å and 2 Be at 3.72 Å, and 2 I atoms have moved 0.9 to 1.0 Å away from it. At a charge of +1, it has 2 I at 2.84 Å, and 2 I atoms have moved 0.7 Å away from it.", "Formation energy, not settled: 3.46 eV with the Fermi level in mid-gap (1.31 eV at the valence-band top and 3.46 eV at the conduction-band bottom), with a chemical potential, counted from the element at 0 K, of −0.96 eV for I, in equilibrium with elemental Be. By these energies the crystal can't form from I₂ at 1000 K and 1 bar (−1.06 eV for I), so the growth that needs the least of that gas is taken, whether or not it is the best.", "At a charge of −1 at least one starting structure didn't settle, or rearranged the whole cell, and is left out.", "These further numbers aren't settled. A state at a charge of −1 isn't counted, since the whole cell rearranged. If it is counted, then by r²SCAN+rVV10's own states, at +1, 0 and −1, (+1/−1) lies 1.84 eV above the valence-band top. The formation energy in mid-gap is then 2.60 eV, under the conditions of growth that favour the defect most.", "The remaining notes are on the crystal's structure and ground state.", "The crystal lies 13 meV per atom above another structure of this formula, a measured one (COD 1526855) in space group I4_1/acd."], "on_the_method": {"known_error": "This sort of defect wasn't checked systematically, but donors' levels deeper than 0.1 eV were 0.4 eV from measured ones on average, and anion vacancies' 0.6 eV; formation energies were 0.5 eV off for Schottky and Frenkel pairs, nearly all in halides, and a like calculation of neutral oxygen vacancies was 0.8 eV off."}}, "run_times": {"this_property": ["Our DFT code, r²SCAN single point, 2 runs (6 atoms): 6 s (48 k-points) and 10 s (200 k-points) on 4 vCPUs (AMD EPYC).", "Our DFT code, r²SCAN single point with band energies, 3 runs (6 atoms, 48 k-points): from 6 s (bands at 11 k-points) to 11 s (bands at 77 k-points) on 4 vCPUs (AMD EPYC), summing to 24 s.", "Our DFT code, HSE06 single point with band energies (6 atoms, 32 k-points, bands at 4 k-points): 47 s on 16 vCPUs (Intel Xeon).", "Our DFT code, r²SCAN single point with band energies (6 atoms, 5×5×5 k-mesh, bands at 4 k-points): 6 s on 4 vCPUs (Intel Xeon).", "Our DFT code, r²SCAN DFPT Γ-point phonons, permittivity and Born charges with their ground state (6 atoms, 48 k-points, further k-points of its own for the field's response): 17 s on 16 vCPUs (Intel Xeon).", "pydefect, finite-size charge corrections, 11 runs: 1 to 2 s each on 4 vCPUs (AMD EPYC), summing to 20 s.", "Its runs, timed or not, include those on the perfect crystal, and any on an element, but not those behind its hull of competing phases."]}}